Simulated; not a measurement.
{"formula": "CsAlSiO4", "space_group": "Pna2_1", "property": "band gap", "method": {"name": "HSE06, without phonons or spin–orbit coupling, but for the values that name the coupling", "program": "dft"}, "values": {"band_gap_eV": 6.4, "gap_type": "direct", "valence_top_at": "Γ", "conduction_bottom_at": "Γ", "least_direct_gap_eV": 6.4, "band_gap_with_spin_orbit_eV": 6.4}, "structure": {"cell": {"a": 8.936, "b": 9.446, "c": 5.436}, "sites": [["Cs", "4a", -0.0007, 0.2017, 0], ["Al", "4a", 0.1834, 0.4158, 0.4912], ["Si", "4a", 0.1899, 0.5846, 0.991], ["O", "4a", 0.0098, 0.5883, 0.9908], ["O", "4a", 0.2476, 0.2438, 0.4552], ["O", "4a", 0.2517, 0.487, 0.766], ["O", "4a", 0.2519, 0.5192, 0.2484]], "relaxed_in": "r²SCAN", "starting_structure": "a calculated one from the Materials Project"}, "ground_state": {"method": "r²SCAN", "program": "dft", "energy_above_hull_meV_per_atom": 0, "band_gap_eV": 5.38, "magnetic_order": "none"}, "notes_on_the_results": {"notes": ["Spin–orbit coupling doesn't change the gap in r²SCAN on this structure, and so is taken not to change HSE06's."], "on_the_method": {"known_error": "In our tests on 19 crystals other than halides to which it gave over 6 eV, HSE06 missed the measured gap, mostly an edge of absorption, by 0.65 eV on average, and was usually too narrow."}}, "run_times": {"this_property": ["HSE06 single point with band energies (28 atoms, 18 k-points, bands at 7 k-points): 75 s on 16 vCPUs (AMD EPYC).", "r²SCAN+SOC single point with band energies (28 atoms, 24 k-points, with a search for the band edges over many further k-points): 2.1 min on 16 vCPUs (AMD EPYC).", "Together these used 53 vCPU-minutes.", "Of these, the runs added for a study of the band edges with spin–orbit coupling (methods run: r²SCAN+SOC) used 33 vCPU-minutes.", "A calculation may also rest on runs that weren't added for it."]}}